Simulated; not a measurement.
{"formula": "CsKFe2S4", "space_group": "C2", "property": "relaxed structure and formation energy", "method": {"name": "r²SCAN+rVV10", "program": "dft"}, "notes": ["A learned potential took the relaxation's first steps, and DFT finished it. No distortion of lower symmetry was looked for, except any that an order of spins or orbitals brings, so the crystal may be unstable against one.", "The hull is built from a list of measured and predicted phases of these elements, in the same method. Most of those were relaxed by a learned potential and then loosely by DFT, which in a few left the potential's cell as it was.", "In our tests the cohesive energies of 22 transition metals missed by 0.4 eV per atom on average, and a compound carries its elements' errors in proportion.", "A label such as Fe1 counts that element's sites, in the structure's order.", "Our list of phases has no other structure of this formula, so none was compared.", "Without a U, the gap in r²SCAN+rVV10 of a compound with moments on an open d shell can be several times too narrow.", "r²SCAN+rVV10 can choose the wrong magnetic order, or give one to a crystal that really has none."], "values": {"formation_energy_eV_per_atom": -1.05, "energy_above_hull_meV_per_atom": 14, "cohesive_energy_eV_per_atom": 4.03, "band_gap_eV": 1.24, "gap_is_direct": false, "least_direct_gap_eV": 1.47, "density_g_per_cm3": 3.2, "volume_Å3_per_atom": 26.74, "magnetic_order": "ferrimagnetic", "kind_of_order_is_decided_in_this_method": true, "net_moment_μB_per_formula_unit": 0.0, "dimensions_of_bonding": 3, "is_polar": true, "nearest_neighbours_Å": {"Fe–S": 2.22, "K–S": 3.42, "Cs–S": 3.47}, "neighbours": {"Cs": "8 S (4 at 3.47, 2 at 3.49 and 2 at 3.60 Å)", "K": "8 S at 3.42 to 3.59 Å", "Fe1": "4 S (2 at 2.22 and 2 at 2.24 Å) and 2 Fe at 2.72 Å [FeS₄ tetrahedron, angles 105 to 113°]", "Fe2": "4 S at 2.23 Å and 2 Fe at 2.72 Å [FeS₄ tetrahedron, angles 105 to 116°]", "S1": "2 Fe at 2.22 and 2.23 Å (76° apart), 2 Cs at 3.47 and 3.49 Å and 2 K at 3.49 and 3.59 Å", "S2": "2 Fe at 2.23 and 2.24 Å (75° apart), 2 K at 3.42 and 3.44 Å and 2 Cs at 3.47 and 3.60 Å"}, "shortest_distances_of_other_pairs_Å": {"K–Fe": 3.94, "Cs–Fe": 3.99}, "lowest_mixture_of_other_formulas": [{"formula": "CsFeS2", "space_group": "Immm", "share_of_atoms": 0.5, "formation_energy_eV_per_atom": -1.096, "structure_is_from": "the Materials Project"}, {"formula": "KFeS2", "space_group": "C2/c", "share_of_atoms": 0.5, "formation_energy_eV_per_atom": -1.032, "structure_is_from": "the Materials Project"}], "energy_above_that_mixture_meV_per_atom": 14}, "structure": {"cell": {"a": 7.189, "b": 11.79, "c": 5.448, "beta": 112.12}, "sites": [["Cs", "2a", 0, 0, 0], ["K", "2b", 0, 0.2888, 0.5], ["Fe", "2a", 0, 0.6466, 0], ["Fe", "2b", 0, 0.6512, 0.5], ["S", "4c", 0.1837, 0.5419, 0.3455], ["S", "4c", 0.1941, 0.7518, 0.8499]], "relaxed_in": "r²SCAN+rVV10", "before_relaxation": {"source": "a calculated one from the Open Quantum Materials Database", "space_group": "C2", "cell": {"a": 7.211, "b": 11.742, "c": 5.407, "beta": 111.73}, "sites": [["Cs", "2a", 0, 0, 0], ["K", "2b", 0, 0.292, 0.5], ["Fe", "2a", 0, 0.6492, 0], ["Fe", "2b", 0, 0.653, 0.5], ["S", "4c", 0.1767, 0.547, 0.339], ["S", "4c", 0.1931, 0.7491, 0.8465]]}}, "notes_on_the_results": {"notes": ["Through its 4 S, each Fe shares edges with 2 Fe. That count leaves out Cs and K.", "The formation energy is relative to bcc Cs, bcc K, ferromagnetic bcc Fe and orthorhombic S₈.", "Its opposed Fe moments are equal, as in an antiferromagnet, and it counts as ferrimagnetic only because no symmetry relates their sites.", "The band gap runs from the top of the valence bands at the zone-boundary point k = (0, 0, 0.5) in the spin of the positive moments to the bottom of the conduction bands at the zone-boundary point k = (0, 1, 0) in the other. The least direct gap within one spin lies at the zone-boundary point k = (0, 0, 0.5). Here k is in the reciprocal axes of the conventional cell."], "on_the_method": {"known_error": "On compounds with a large volume per atom in our tests, it missed measured formation enthalpies by 0.06 eV per atom and volumes by 1.7% on average. Its competing phases and elements may have used any of our builds. Put on one zero, their energies agreed within 0.13 meV per atom in nine of ten, but about one magnetic run in fifty ended in another state."}}, "run_times": {"relaxation_and_ground_state": ["The learned potential PET-OMat, first guess at the structure, which DFT may not use (8 atoms): 11 s on 4 vCPUs (AMD EPYC).", "r²SCAN+rVV10 single point, 3 runs (8 atoms): from 24 s (216 k-points, light settings) to 26 s (48 k-points, spin-polarised) on 4 vCPUs (Intel Xeon), summing to 74 s.", "r²SCAN+rVV10 single point, 28 runs (spin-polarised): from 11 s (8 atoms, 192 k-points) to 88 s (32 atoms, 60 k-points, light settings) on 16 vCPUs (Intel Xeon), summing to 16 min.", "r²SCAN+rVV10 relaxation, 6 runs (spin-polarised): from 16 s (8 atoms, 200 k-points, 5 steps) to 1.7 min (32 atoms, 24 k-points, 6 steps) on 16 vCPUs, summing to 4.8 min.", "r²SCAN+rVV10 single point (8 atoms, 48 k-points, spin-polarised): 57 s on 4 vCPUs (Intel Xeon).", "r²SCAN+rVV10 relaxation (8 atoms, 192 k-points, spin-polarised, 11 steps): 5.7 min on 16 vCPUs (Intel Xeon).", "r²SCAN+rVV10 single point with band energies, 2 runs (8 atoms, 192 k-points, spin-polarised): 21 s (bands at 21 k-points) and 29 s (bands at 97 k-points) on 16 vCPUs (Intel Xeon).", "Together these used 7.3 vCPU-hours."]}}